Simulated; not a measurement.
{"formula": "Yb2Zn17", "space_group": "R-3m", "property": "relaxed structure and formation energy", "method": {"name": "r²SCAN", "program": "dft", "known_error": "On alloys and other crystals with few anions or none in our tests, it missed measured formation enthalpies by 0.05 eV per atom and volumes by 1.5% on average. Its competing phases and elements may have used any of our builds. Put on one zero, their energies agreed within 0.13 meV per atom in nine of ten, but about one magnetic run in fifty ended in another state."}, "notes": ["A learned potential took the relaxation's first steps, and DFT finished it. No distortion of lower symmetry was looked for, except any that an order of spins or orbitals brings, so the crystal may be unstable against one.", "The values with spin–orbit coupling rest on a further run, with no atom moved. All the others leave it out.", "The hull is built from a list of measured and predicted phases of these elements, in the same method. Most of those were relaxed by a learned potential and then loosely by DFT, which in a few left the potential's cell as it was.", "The states at the Fermi level are averaged over about 0.1 eV.", "A label such as Zn1 counts that element's sites, in the structure's order.", "The formation energy is relative to fcc Yb and hcp Zn.", "r²SCAN binds trivalent Yb too weakly, by about 0.6 eV for each Yb atom beyond its usual error, and divalent YbCl₂ by 0.4, in our tests against measurement. It also puts Yb's filled 4f levels too high, which narrows the gap of a compound of divalent Yb or closes it."], "caution": "Some of these results are doubtful; see the notes after them.", "structure": {"cell": {"a": 8.869, "c": 12.977}, "sites": [["Yb", "6c", 0, 0, 0.3368], ["Zn", "6c", 0, 0, 0.1001], ["Zn", "9d", 0.5, 0, 0.5], ["Zn", "18f", 0.2975, 0, 0], ["Zn", "18h", 0.1626, 0.8374, 0.4862]], "relaxed_in": "r²SCAN", "before_relaxation": {"source": "a measured one from the Crystallography Open Database", "space_group": "R-3m", "cell": {"a": 9.034, "c": 13.213}, "sites": [["Yb", "6c", 0, 0, 0.3372], ["Zn", "6c", 0, 0, 0.1003], ["Zn", "9d", 0.5, 0, 0.5], ["Zn", "18f", 0.2984, 0, 0], ["Zn", "18h", 0.1628, 0.8372, 0.4857]]}}, "values": {"formation_energy_eV_per_atom": -0.238, "energy_above_hull_meV_per_atom": 0, "cohesive_energy_eV_per_atom": 1.77, "band_gap_eV": 0.0, "states_at_fermi_level_per_eV_per_atom": 0.45, "unenhanced_sommerfeld_coefficient_mJ_per_K2_per_mol_of_atoms": 1.07, "density_g_per_cm3": 8.21, "volume_Å3_per_atom": 15.51, "magnetic_order": "none", "formation_energy_with_spin_orbit_eV_per_atom": -0.243, "band_gap_with_spin_orbit_eV": 0.0, "states_at_fermi_level_with_spin_orbit_per_eV_per_atom": 0.63, "dimensions_of_bonding": 3, "is_polar": false, "nearest_neighbours_Å": {"Zn–Zn": 2.52, "Yb–Zn": 3.07}, "neighbours": {"Yb": "19 Zn at 3.07 to 3.39 Å", "Zn1": "13 Zn at 2.60 to 2.94 Å and 1 Yb at 3.07 Å", "Zn2": "10 Zn (4 at 2.55, 4 at 2.60 and 2 at 2.70 Å) and 2 Yb at 3.38 Å [icosahedron]", "Zn3": "10 Zn at 2.55 to 2.94 Å and 2 Yb at 3.13 Å", "Zn4": "9 Zn at 2.52 to 2.82 Å and 3 Yb (1 at 3.16, 1 at 3.32 and 1 at 3.39 Å) [distorted icosahedron]"}, "lowest_mixture_of_other_formulas": [{"formula": "YbZn11", "space_group": "I4_1/amd", "share_of_atoms": 0.737, "formation_energy_eV_per_atom": -0.216, "structure_is_from": "the Materials Project"}, {"formula": "YbZn5", "space_group": "P6/mmm", "share_of_atoms": 0.263, "formation_energy_eV_per_atom": -0.3, "structure_is_by_analogy": true}], "energy_above_that_mixture_meV_per_atom": 0}, "measured": ["Measured at an unlisted temperature: a = 9.034 Å and c = 13.213 Å (Journal of the Less-Common Metals 127, 189, 1987; COD 1522898). The relaxed volume is 5.3% smaller. In the measured cell, the relaxed fractional coordinates put every atom within 0.01 Å of its measured place.", "Measured: volume 16.38 Å³/atom (diffraction)."], "notes_on_the_results": {"notes": ["Its volume ends 5% smaller than in the measured structure from which it began, which is beyond the usual error.", "Another structure of this formula, one from the Materials Project in space group P6_3/mmc, is level with the crystal, and has nearly the same volume.", "The relaxed crystal is itself among the listed phases, one from the Materials Project, and the Materials Project or the COD lists a sample in its space group.", "No lower state came from starting with parallel or opposed spins. The first, coarse run had moments, which died in the relaxation.", "Spin–orbit coupling's change in the states at the Fermi level is so large that it may come from a sharp peak in the density of states, and is then unreliable."]}, "run_times": {"relaxation_and_ground_state": ["r²SCAN single point, 3 runs (19 atoms): from 16 s (112 k-points, light settings) to 23 s (32 k-points, spin-polarised) on 4 vCPUs (AMD EPYC), summing to 57 s.", "r²SCAN single point, 9 runs: from 10 s (19 atoms, 112 k-points, spin-polarised, light settings) to 33 s (38 atoms, 64 k-points, spin-polarised, light settings) on 16 vCPUs (AMD EPYC), summing to 2.9 min.", "r²SCAN relaxation, 2 runs (19 atoms, 175 k-points, spin-polarised, 5 steps): 27 to 32 s each on 16 vCPUs (AMD EPYC).", "r²SCAN single point with band energies (19 atoms, 175 k-points, bands at 98 k-points): 19 s on 16 vCPUs (AMD EPYC).", "r²SCAN single point with density of states (19 atoms, 80 k-points, 640-point k-mesh for the density of states): 16 s on 16 vCPUs (AMD EPYC).", "r²SCAN+SOC single point with density of states (19 atoms, 80 k-points, 640-point k-mesh for the density of states): 47 s on 16 vCPUs (AMD EPYC).", "Together these used 87 vCPU-minutes."]}}